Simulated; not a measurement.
{"formula": "La2RhGa4Sn2", "space_group": "I4/mmm", "property": "orbital make-up of the electronic states", "method": {"name": "r²SCAN, with Löwdin's projections of the states", "program": "our DFT code", "known_error": "In our tests on 61 crystals, our DFT code and VASP agreed within 0.05 eV on a centre and 1 point on a share nine times in ten, but another choice of orbitals often changes a share by 10 to 60% of itself, and typically moves a centre by 0.1 eV, or by 0.3 for an early metal's d and 0.7 for a metal's p."}, "notes": ["Our DFT code projects the states on free atoms' orbitals, made orthogonal by Löwdin's method, and our own script averages over energy, so counts and shares are approximate.", "A shell's centre is the mean energy of the middle 80% of its filled states, over all its element's atoms, and its marks are the means around their 10% and 90% points. Its count includes its share of the bonds, so a formally empty shell has one too.", "Energies are from the Fermi level, and states are counted down to −12 eV, or −17 for La 5d, Ga 4s, Ga 4p, Sn 5s and Sn 5p. A shell may have gaps between its marks, so its centre is a mean and needn't be a level. Weight in a distant band can pull a mark far out, and the centre too.", "Densities of states are of both spins, and are converged to about 5%, except beside narrow peaks and in dips. Those at the Fermi level are averaged over about 0.1 eV, so beside a steep edge they take in its tail.", "The rest of the states lies in shells that aren't named, such as most elements' outer s, or in no orbital, as between the atoms. Most metals' empty p shells aren't projected on, so their neighbours' counts and shares take in part of that weight.", "The d shell of La is wide enough to take in part of the neighbours' states, so its weight in the filled states and at the Fermi level can be too high.", "The f shell of La is empty in the free atom, so its count is mixed in from other states, and its weight in the filled states and at the Fermi level depends much on the projection.", "These states are calculated without spin–orbit coupling, which would split Sn 5p."], "structure": {"cell": {"a": 6.529, "c": 9.263}, "sites": [["La", "4d", 0, 0.5, 0.25], ["Rh", "2a", 0, 0, 0], ["Ga", "8h", 0.2755, 0.2755, 0], ["Sn", "4e", 0, 0, 0.2869]], "relaxed_in": "r²SCAN", "starting_structure": "a calculated one from the Alexandria database"}, "values": {"filled_shells": {"La 5d": {"electrons_per_atom": 2.4, "centre_eV": -2.78, "lower_mark_eV": -7.0, "upper_mark_eV": -0.5}, "La 4f": {"electrons_per_atom": 0.2, "centre_eV": -1.47, "lower_mark_eV": -4.8, "upper_mark_eV": -0.1}, "Rh 4d": {"electrons_per_atom": 8.4, "centre_eV": -2.78, "lower_mark_eV": -4.4, "upper_mark_eV": -1.1}, "Ga 4s": {"electrons_per_atom": 1.2, "centre_eV": -6.26, "lower_mark_eV": -9.2, "upper_mark_eV": -2.8}, "Ga 4p": {"electrons_per_atom": 1.9, "centre_eV": -3.15, "lower_mark_eV": -8.0, "upper_mark_eV": -0.8}, "Sn 5s": {"electrons_per_atom": 1.2, "centre_eV": -7.75, "lower_mark_eV": -10.2, "upper_mark_eV": -4.2}, "Sn 5p": {"electrons_per_atom": 2.4, "centre_eV": -3.32, "lower_mark_eV": -7.1, "upper_mark_eV": -1.1}}, "states_at_the_fermi_level_per_eV_per_atom": 0.42, "mean_states_per_eV_per_atom_in_ranges_from_the_fermi_level": {"−1.5 to 0 eV": 0.45, "−0.3 to 0 eV": 0.35, "0 to 0.3 eV": 0.39, "0 to 1.5 eV": 0.55}, "shares_at_the_fermi_level_percent": {"La 5d": 28, "Ga 4p": 23, "Rh 4d": 13, "Sn 5p": 12, "Ga 4s": 9, "La 4f": 9, "Sn 5s": 3, "the rest": 3}, "states_at_the_fermi_level_per_eV_per_atom_of_its_element": {"La 5d": 0.53, "La 4f": 0.16, "Rh 4d": 0.5, "Ga 4s": 0.083, "Ga 4p": 0.22, "Sn 5s": 0.054, "Sn 5p": 0.23}}, "ground_state": {"method": "r²SCAN", "program": "our DFT code", "energy_above_hull_meV_per_atom": 79, "magnetic_order": "none"}, "notes_on_the_results": {"notes": ["Within 1.5 eV of the Fermi level the density of states, per eV and atom and averaged over about 0.1 eV, is highest (0.82) at +1.10 eV. Within 1.5 eV of the Fermi level it is lowest (0.29) at −0.25 eV."]}, "run_times": {"this_property": ["Our DFT code, r²SCAN single point with density of states (9 atoms, 8×8×8 k-mesh, 14×14×14 k-mesh for the density of states): 20 s on 16 vCPUs (AMD EPYC)."]}}